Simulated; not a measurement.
{"formula": "C26H40FeN2O2", "space_group": "P-1", "property": "Mössbauer parameters", "of": {"nucleus": "57Fe"}, "method": {"name": "r²SCAN+rVV10", "program": "dft", "known_error": "In our tests its isomer shifts missed 37 measured ones by 0.07 mm/s on average, and its splittings were typically a quarter off, but far more in FeSi, FeP and FeSe and where d orbitals are nearly degenerate."}, "notes": ["The parameters are for atoms at rest. Velocities are for the γ ray of 14.41 keV. The splitting has the sign of eQVzz, for the excited level's tabulated quadrupole moment Q of +160 mb (Stone, IAEA, INDC(NDS)-0833, 2021).", "The isomer shift is against α-iron, at room temperature, from the density at the nucleus by a straight line that is fitted to the measured shifts of 37 sites.", "The remaining notes are on the crystal's structure and ground state.", "In a crystal of molecules, the gap in r²SCAN+rVV10 was typically 35 to 45% narrower than by G₀W₀ in our tests."], "values": {"sites": {"Fe": {"isomer_shift_mm_per_s": 0.44, "quadrupole_splitting_mm_per_s": 2.12, "Vzz_1e21_V_per_m2": 12.7, "asymmetry": 0.04, "Vzz_axis": "at 38° to its shortest bond (to C)"}}}, "structure": {"cell": {"a": 5.89, "b": 7.845, "c": 12.188, "alpha": 100.1, "beta": 93.34, "gamma": 94.69}, "sites": [["N", "2i", 0.3978, 0.1942, 0.5697], ["H", "2i", 0.0529, 0.597, 0.7202], ["H", "2i", 0.0729, 0.5705, 0.8617], ["H", "2i", 0.0477, 0.2196, 0.5331], ["H", "2i", 0.1126, 0.575, 0.2381], ["H", "2i", 0.1088, 0.0461, 0.6032], ["H", "2i", 0.1428, 0.2634, 0.6761], ["H", "2i", 0.2302, 0.213, 0.8722], ["H", "2i", 0.2114, 0.8677, 0.8054], ["H", "2i", 0.1745, 0.178, 0.3693], ["H", "2i", 0.184, 0.709, 0.0593], ["H", "2i", 0.2025, 0.3967, 0.4346], ["H", "2i", 0.2655, 0.4015, 0.0249], ["H", "2i", 0.277, 0.8574, 0.3769], ["H", "2i", 0.4557, 0.0079, 0.085], ["H", "2i", 0.4657, 0.5197, 0.1304], ["H", "2i", 0.4355, 0.753, 0.2692], ["H", "2i", 0.4874, 0.4748, 0.3139], ["H", "2i", 0.4553, 0.7405, 0.7281], ["H", "2i", 0.5071, 0.3042, 0.0691], ["H", "2i", 0.5081, 0.9751, 0.3258], ["Fe", "1a", 0, 0, 0], ["C", "2i", 0.0447, 0.4393, 0.2125], ["C", "2i", 0.0818, 0.1223, 0.8716], ["C", "2i", 0.0722, 0.9389, 0.8363], ["C", "2i", 0.1366, 0.837, 0.0925], ["C", "2i", 0.1513, 0.1365, 0.1502], ["C", "2i", 0.161, 0.1804, 0.5956], ["C", "2i", 0.2411, 0.3256, 0.1873], ["C", "2i", 0.2799, -0.0038, 0.1058], ["C", "2i", 0.2984, 0.2922, 0.3943], ["C", "2i", 0.3778, 0.391, 0.0973], ["C", "2i", 0.4064, 0.3414, 0.2926], ["C", "2i", 0.4458, 0.8502, 0.3462], ["C", "2i", 0.4765, 0.253, 0.4795], ["O", "2i", 0.3172, 0.7294, 0.5341]], "relaxed_in": "r²SCAN+rVV10", "starting_structure": "a measured one from the Crystallography Open Database"}, "ground_state": {"method": "r²SCAN+rVV10", "program": "dft", "energy_above_hull_meV_per_atom": 119, "magnetic_order": "none"}, "notes_on_the_results": {"notes": ["By Löwdin's projections, Fe's d orbitals hold 6.89 electrons, and dxy + dx²−y² − (dxz + dyz)/2 − dz² is +0.67, with z along the axis of Vzz. These counts move charge from anions to cations, so they compare only between sites with like neighbours, and to about 0.03 electron. A positive imbalance makes Vzz more positive, but uneven p orbitals, which aren't counted, often outweigh it.", "The remaining notes are on the crystal's structure and ground state.", "Its volume ends 7% smaller than in the measured structure from which it began. The calculation leaves out thermal and zero-point expansion."]}, "run_times": {"this_property": ["r²SCAN+rVV10 single point with electric field gradients (71 atoms, 80 k-points): 29 s on 16 vCPUs (AMD EPYC).", "r²SCAN+rVV10 single point (71 atoms, 80 k-points): 47 s on 16 vCPUs (AMD EPYC).", "Together these used 20 vCPU-minutes."]}}